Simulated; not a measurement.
{"formula": "VBO3", "space_group": "R-3c", "property": "orbital make-up of the electronic states", "method": {"name": "r²SCAN+U (U = 1 eV on V), with Löwdin's projections of the states", "program": "our DFT code", "known_error": "In our tests on eleven compounds of Cr to Ni, VASP's U, which acts on other orbitals than our DFT code's, gave the d states 1 to 9 points more of the valence edge, in one made the lowest empty state another band's, and moved the d states' centre up by up to 0.4 eV and the anion's p down by up to 0.6 in the five where those were compared, while another choice of orbitals often changes a share by 10 to 60% of itself."}, "notes": ["Our DFT code projects the states on free atoms' orbitals, made orthogonal by Löwdin's method, and our own script averages over energy, so counts and shares are approximate.", "A shell's centre is the mean energy of the middle 80% of its filled states, over all its element's atoms, and its marks are the means around their 10% and 90% points. Its count includes its share of the bonds, so a formally empty shell has one too.", "What a shell has below the lowest energy that is counted, as in the 2s bands of N, O and F, is left out, so its count can be short.", "Energies are from the valence-band top, and states are counted down to −12 eV. A shell may have gaps between its marks, so its centre is a mean and needn't be a level. Weight in a distant band can pull a mark far out, and the centre too.", "The U lowers the filled states of the shell that it acts on and raises the empty ones, so these figures depend on its size.", "The shares of the highest filled and the lowest empty state are means over any states that are degenerate with them. Those within 0.3 eV can differ, since a flatter band nearby can outweigh that state.", "The rest of the states lies in shells that aren't named, such as most elements' outer s, or in no orbital, as between the atoms. Most metals' empty p shells aren't projected on, so their neighbours' counts and shares take in part of that weight.", "The remaining notes are on the crystal's structure and ground state.", "The measured crystal that matches it was made under high pressure, and may be only metastable at normal pressure.", "In our tests on oxides, the gap in r²SCAN with a U missed measured ones by 0.5 eV on average, and was about as often too wide as too narrow.", "r²SCAN+U can choose the wrong magnetic order, or give one to a crystal that really has none."], "caution": "The crystal's structure or ground state is in some doubt; see the notes after the results.", "values": {"filled_shells": {"V 3d": {"electrons_per_atom": 3.1, "centre_eV": -2.14, "lower_mark_eV": -6.6, "upper_mark_eV": -0.2}, "B 2p": {"electrons_per_atom": 1.0, "centre_eV": -6.42, "lower_mark_eV": -7.5, "upper_mark_eV": -4.0}, "O 2p": {"electrons_per_atom": 5.0, "centre_eV": -4.71, "lower_mark_eV": -7.6, "upper_mark_eV": -2.4}}, "shares_within_0.3_eV_of_the_valence_band_top_percent": {"V 3d": 77, "O 2p": 20, "B 2p": 1, "the rest": 1}, "shares_within_0.3_eV_of_the_conduction_band_bottom_percent": {"V 3d": 92, "O 2p": 7, "B 2p": 1, "the rest": 1}, "shares_of_the_highest_filled_state_percent": {"V 3d": 76, "O 2p": 21, "B 2p": 2, "the rest": 2}, "shares_of_the_lowest_empty_state_percent": {"V 3d": 98, "O 2p": 1, "the rest": 1}, "other_spins_edge_below_the_valence_band_top_eV": 1.86, "other_spins_edge_above_the_conduction_band_bottom_eV": 1.51, "top_and_bottom_have_opposite_spins": false}, "structure": {"cell": {"a": 4.628, "c": 14.55}, "sites": [["V", "6b", 0, 0, 0], ["B", "6a", 0, 0, 0.25], ["O", "18e", 0.2976, 0, 0.25]], "relaxed_in": "r²SCAN+U (U = 1 eV on V)", "starting_structure": "a measured one from the Crystallography Open Database"}, "ground_state": {"method": "r²SCAN+U", "program": "our DFT code", "energy_above_hull_meV_per_atom": 0, "magnetic_order": "ferromagnetic"}, "notes_on_the_results": {"notes": ["The remaining notes are on the crystal's structure and ground state.", "The electrons with a U may settle in several states, and this is the lowest that a search found in this cell."]}, "run_times": {"this_property": ["Our DFT code, r²SCAN+U single point with density of states (10 atoms, 7×7×7 k-mesh, 14×14×14 k-mesh for the density of states, spin-polarised): 13 s on 16 vCPUs (AMD EPYC)."]}}